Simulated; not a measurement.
{"formula": "VCrMn2", "space_group": "P4/mmm", "property": "relaxed structure and formation energy", "method": {"name": "r²SCAN", "program": "dft", "known_error": "On magnetic metals in our tests, it missed measured formation enthalpies by 0.08 eV per atom and volumes by 2% on average. Its competing phases and elements may have used any of our builds. Put on one zero, their energies agreed within 0.13 meV per atom in nine of ten, but about one magnetic run in fifty ended in another state."}, "notes": ["A learned potential took the relaxation's first steps, and DFT finished it. No distortion of lower symmetry was looked for, except any that an order of spins or orbitals brings, so the crystal may be unstable against one.", "The hull is built from a list of measured and predicted phases of these elements, in the same method. Most of those were relaxed by a learned potential and then loosely by DFT, which in a few left the potential's cell as it was.", "In our tests the cohesive energies of 22 transition metals missed by 0.4 eV per atom on average, and a compound carries its elements' errors in proportion.", "The states at the Fermi level are averaged over about 0.1 eV.", "The formation energy is relative to bcc V, antiferromagnetic bcc Cr and antiferromagnetic δ-Mn (lower in r²SCAN than its usual form).", "Our list of phases has no other structure of this formula, so none was compared.", "r²SCAN puts the magnetic metals Cr, Fe and Co too low in energy beside many of their compounds, so one that has been made can seem unstable, most of all where that element is among its competing phases. In our tests, the formation energies of CoSb, Co₂P, Zr₂Co, HfCo₂, FeGe, FeSi and Cr₃Si lay about 0.1 to 0.2 eV per atom above measured ones, but those of Pt's alloys with Cr or Fe (CrPt₃, FePt, FePt₃ and Fe₃Pt) lay about as far below.", "r²SCAN can give a metal moments that are too large, or that the real one lacks, and can choose the wrong order.", "r²SCAN's large moments on Mn made several metals' volumes over 5% too large in our tests."], "values": {"formation_energy_eV_per_atom": -0.138, "energy_above_hull_meV_per_atom": 0, "cohesive_energy_eV_per_atom": 3.79, "band_gap_eV": 0.0, "states_at_fermi_level_per_eV_per_atom": 0.31, "unenhanced_sommerfeld_coefficient_mJ_per_K2_per_mol_of_atoms": 0.72, "density_g_per_cm3": 6.39, "volume_Å3_per_atom": 13.82, "magnetic_order": "ferrimagnetic", "kind_of_order_is_decided_in_this_method": true, "net_moment_μB_per_formula_unit": 1.0, "dimensions_of_bonding": 3, "is_polar": false, "nearest_neighbours_Å": {"Cr–Mn": 2.62, "V–Mn": 2.62}, "neighbours": {"V": "8 Mn at 2.62 Å, 2 V at 3.02 Å and 4 Cr at 3.03 Å", "Cr": "8 Mn at 2.62 Å, 2 Cr at 3.02 Å and 4 V at 3.03 Å", "Mn": "4 V at 2.62 Å, 4 Cr at 2.62 Å and 6 Mn (2 at 3.02 and 4 at 3.03 Å)"}, "lowest_mixture_of_other_formulas": [{"formula": "VMn2", "space_group": "I4/mmm", "share_of_atoms": 0.75, "formation_energy_eV_per_atom": -0.161, "structure_is_by_analogy": true}, {"formula": "Cr", "share_of_atoms": 0.25}], "energy_above_that_mixture_meV_per_atom": -17}, "structure": {"cell": {"a": 4.278, "c": 3.021}, "sites": [["V", "1a", 0, 0, 0], ["Cr", "1c", 0.5, 0.5, 0], ["Mn", "2e", 0, 0.5, 0.5]], "relaxed_in": "r²SCAN", "before_relaxation": {"source": "a calculated one from the Alexandria database", "space_group": "P4/mmm", "cell": {"a": 4.028, "c": 2.842}, "sites": [["V", "1a", 0, 0, 0], ["Cr", "1c", 0.5, 0.5, 0], ["Mn", "2e", 0, 0.5, 0.5]]}}, "run_times": {"relaxation_and_ground_state": ["The learned potential PET-OMat, first guess at the structure, which DFT may not use (4 atoms): 7 s on 4 vCPUs (AMD EPYC).", "r²SCAN single point (4 atoms, 180 k-points, spin-polarised): 43 s on 4 vCPUs (AMD EPYC).", "r²SCAN relaxation, 2 runs (4 atoms, spin-polarised): 15 s (648 k-points, 4 steps) and 22 s (784 k-points, 7 steps) on 4 vCPUs (AMD EPYC).", "r²SCAN relaxation, 5 runs (spin-polarised): from 9 s (4 atoms, 686 k-points, 5 steps) to 29 s (4 atoms, 3,630 k-points, 6 steps) on 16 vCPUs (AMD EPYC), summing to 92 s.", "r²SCAN single point, 12 runs (spin-polarised, light settings): from 8 s (4 atoms, 784 k-points) to 18 s (8 atoms, 400 k-points) on 4 vCPUs (AMD EPYC), summing to 2.4 min.", "r²SCAN single point (8 atoms, 8×8×8 k-mesh, spin-polarised, light settings): 8 s on 16 vCPUs (AMD EPYC).", "r²SCAN single point with band energies (4 atoms, 3,630 k-points, bands at 354 k-points, spin-polarised): 12 s on 16 vCPUs (AMD EPYC).", "Together these used 45 vCPU-minutes."]}}